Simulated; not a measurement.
{"formula": "MgFe6P4", "space_group": "P-6m2", "property": "electric field gradients and quadrupole couplings", "method": {"name": "r²SCAN", "program": "dft", "known_error": "In our tests on 74 crystals, none a known magnet or with a U, 83 quadrupole couplings lay typically 10% from the measured ones, but small ones can be far off, and in four salts with nearly degenerate d orbitals Fe's Mössbauer splittings were mostly 1.6 to 3 times too large."}, "notes": ["The gradients are for atoms at rest. Vzz is the tensor's principal value of largest size. A coupling is the size of eQVzz/h, for the isotope's tabulated quadrupole moment Q (Stone, IAEA, INDC(NDS)-0833, 2021). A site's number counts its element's sites in the structure's order.", "The remaining notes are on the crystal's structure and ground state.", "r²SCAN puts the magnetic metals Cr, Fe and Co too low in energy beside many of their compounds, so one that has been made can seem unstable, most of all where that element is among its competing phases.", "r²SCAN can give a metal moments that are too large, or that the real one lacks, and can choose the wrong order."], "caution": "Some of these results are doubtful; see the notes after them.", "structure": {"cell": {"a": 6.785, "c": 3.313}, "sites": [["Mg", "1a", 0, 0, 0], ["Fe", "3j", 0.5368, 0.4632, 0], ["Fe", "3k", 0.1987, 0.8013, 0.5], ["P", "1c", "1/3", "2/3", 0], ["P", "3k", 0.8213, 0.1787, 0.5]], "relaxed_in": "r²SCAN", "starting_structure": "a calculated one, made by putting other elements into a structure from the Materials Project or the Crystallography Open Database and relaxing it with the learned potential PET-OMat"}, "values": {"sites": {"Mg": {"Vzz_1e21_V_per_m2": 0.28, "asymmetry": 0.05, "Vzz_axis": "at right angles to c", "isotope": "25Mg", "quadrupole_coupling_size_MHz": 1.36, "highest_NQR_line_MHz": 0.407}, "Fe1": {"Vzz_1e21_V_per_m2": -4.35, "asymmetry": 0.46}, "Fe2": {"Vzz_1e21_V_per_m2": 3.45, "asymmetry": 0.82}, "P1": {"Vzz_1e21_V_per_m2": 1.37, "asymmetry": 0.91}, "P2": {"Vzz_1e21_V_per_m2": -3.84, "asymmetry": 0.01}}}, "ground_state": {"method": "r²SCAN", "program": "dft", "energy_above_hull_meV_per_atom": 41, "magnetic_order": "ferrimagnetic", "kind_of_order_is_decided_in_this_method": false}, "notes_on_the_results": {"notes": ["At Fe1, Fe2, P1 and P2, a coarser mesh of k-points may change the gradient by up to a quarter, or by 0.04 × 10²¹ V/m² where it is small.", "The gradients are those of the magnetic state, whose order, uneven filling of the orbitals or slight distortion can give a site a gradient or an asymmetry that the structure's symmetry forbids. Where it makes a site's atoms differ, the largest is given. Vzz runs from −4.35 to +3.72 at Fe1, from +2.57 to +3.45 at Fe2 and from −3.84 to −2.59 at P2. An NQR line leaves out the hyperfine field of that order, which would split it.", "Where the asymmetry is near 1, Vzz's sign and axis say little.", "The remaining notes are on the crystal's structure and ground state.", "The magnetic order is undecided, since the lowest states are too close to rank with confidence.", "A non-collinear magnetic order, of which none was calculated, is likely to be lower.", "In its magnetic order, a distortion strains the crystal by up to 1.1% and shifts atoms by up to 0.09 Å, which is averaged out in the structure that is given."]}, "run_times": {"this_property": ["r²SCAN single point with electric field gradients, 2 runs (11 atoms, spin-polarised): 81 s (660 k-points) and 2.0 min (1,440 k-points) on 16 vCPUs (AMD EPYC)."]}}